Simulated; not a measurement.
{"formula": "Mg2CdS3", "space_group": "Fdd2", "property": "lattice thermal conductivity", "of": {"temperature_K": 300}, "method": {"name": "the phonons' Boltzmann equation with three-phonon, four-phonon and isotope scattering, and wave-like tunnelling between branches, on forces from r²SCAN", "program": "The DFT code, phono3py 4.13 and FourPhonon 1.3, with our own scripts for the force constants", "known_error": "In our test of r²SCAN near 300 K on 44 crystals that are bonded in three dimensions, it lay typically 13% above single crystals' measured values and 50% above polycrystals', and one in ten was off by a factor of 2."}, "notes": ["Mg and Cd are ordered here on sites with like surroundings, over which a real sample may mix them at random. The conductivity is the ordered model's. Scattering by disorder is left out, so the disordered alloy's may be several times lower, above all where it mixes unlike masses.", "The conductivity is a mean over directions, for the perfect lattice as it is at 0 K, whether or not that survives to this temperature.", "The force constants were fitted to the forces in 70 randomly displaced supercells, with Born charges found by perturbation theory with r²SCAN.", "The strongest bonds set the cubic forces' share, which says little of a loosely held atom.", "The carriers' medians are weighted by the heat that each mode carries, and that of the free path needn't be the product of the other two. These medians follow whichever modes still carry the heat, so more scattering can raise them.", "Branches are counted from the lowest at each wavevector.", "The phonons' mesh has 300 wavevectors, and a listed mode's share of the heat is that of all its equivalent wavevectors together. The modes nearest Γ also stand for the longer waves that the mesh misses, so their shares, and those of the lowest frequencies, depend on the mesh.", "Tunnelling between branches is in the conductivity, and is left out of the shares of the heat and of the medians.", "The grains' walls are taken to scatter every phonon. The values by axis within one grain have the bulk crystal's tunnelling.", "This cell is nearly made up of copies of a smaller one, whose branches it folds together, so tunnelling's share isn't settled. In our test, on structures that a learned potential relaxed and with its forces, practically pure MgO, Si and AlN in cells of 16 to 64 atoms got 11 to 25% less conductivity than in their own cells, and up to 22% of it counted as tunnelling, against under 1%.", "An element's sites are numbered in the order in which the structure lists them.", "Wavevectors q are in the reciprocal axes of the conventional cell.", "The remaining notes are on the crystal's structure and ground state.", "The gap in r²SCAN is typically 20 to 30% too narrow, by our tests."], "structure": {"cell": {"a": 8.102, "b": 24.308, "c": 11.464}, "sites": [["Mg", "8a", 0, 0, 0], ["Mg", "8a", 0, 0, 0.4994], ["Mg", "16b", 0.0008, 0.166, 0.4989], ["Cd", "16b", 0.0007, 0.3319, 0.4992], ["S", "16b", 0.0003, 0.2464, 0.3703], ["S", "16b", 0.0077, 0.0814, 0.8751], ["S", "16b", 0.0073, 0.4171, 0.8775]], "relaxed_in": "r²SCAN", "starting_structure": "a calculated one from the Alexandria database"}, "values": {"conductivity_W_per_m_K": 6.5, "conductivity_by_axis_W_per_m_K": {"a": 6.0, "b": 6.5, "c": 7.1}, "isotopically_pure_conductivity_W_per_m_K": 6.6, "conductivity_in_100_nm_grains_W_per_m_K": 2.8, "conductivity_by_axis_within_one_100_nm_grain_W_per_m_K": {"a": 3.1, "b": 2.3, "c": 3.0}, "frequency_below_which_heat_is_carried_in_100_nm_grains_cm-1": {"50%": 47, "90%": 163}, "percent_of_heat_by_the_lowest_three_branches_in_100_nm_grains": 53, "lattice_thermal_diffusivity_mm2_per_s": 4.2, "isochoric_heat_capacity_MJ_per_m3_K": 1.57, "heat_carriers": {"median_free_path_nm": 200, "median_speed_km_per_s": 2.5, "median_lifetime_ps": 77, "percent_of_heat_capacity_that_carries_half_the_heat": 0.42}, "frequency_below_which_heat_is_carried_cm-1": {"50%": 32, "90%": 123}, "percent_of_heat_by_frequency_cm-1": {"0 to 20": 13, "20 to 40": 48, "40 to 60": 21, "60 to 80": 2, "80 to 100": 2, "100 to 120": 3, "120 to 140": 3, "140 to 160": 3, "over 160": 5}, "percent_of_heat_by_branch": {"1": 30, "2": 30, "3": 17, "4": 4, "5": 1, "6": 1, "7 to 72": 17}, "modes_that_carry_the_most_heat": [{"branch": 3, "at": "q = (0, 1/3, 0)", "equivalent_wavevectors": 2, "frequency_cm-1": 25, "speed_km_per_s": 5.3, "lifetime_ps": 250, "percent_of_heat": 6.3}, {"branch": 2, "at": "q = (1/5, 1/3, 1/5)", "equivalent_wavevectors": 8, "frequency_cm-1": 32, "speed_km_per_s": 3.5, "lifetime_ps": 84, "percent_of_heat": 4.8}, {"branch": 1, "at": "q = (1/5, 1/3, 0)", "equivalent_wavevectors": 4, "frequency_cm-1": 23, "speed_km_per_s": 3.1, "lifetime_ps": 150, "percent_of_heat": 4.2}, {"branch": 3, "at": "q = (0, 0, 1/5)", "equivalent_wavevectors": 2, "frequency_cm-1": 28, "speed_km_per_s": 4.6, "lifetime_ps": 120, "percent_of_heat": 3.3}, {"branch": 1, "at": "q = (1/5, 1/3, 1/5)", "equivalent_wavevectors": 8, "frequency_cm-1": 24, "speed_km_per_s": 2.4, "lifetime_ps": 100, "percent_of_heat": 2.9}, {"branch": 2, "at": "q = (1/5, 1/3, 0)", "equivalent_wavevectors": 4, "frequency_cm-1": 27, "speed_km_per_s": 2.9, "lifetime_ps": 110, "percent_of_heat": 2.6}, {"branch": 2, "at": "q = (0, 0, 1/5)", "equivalent_wavevectors": 2, "frequency_cm-1": 16, "speed_km_per_s": 2.8, "lifetime_ps": 250, "percent_of_heat": 2.5}, {"branch": 1, "at": "q = (0, 0, 1/5)", "equivalent_wavevectors": 2, "frequency_cm-1": 16, "speed_km_per_s": 2.7, "lifetime_ps": 260, "percent_of_heat": 2.5}], "heat_capacity_weighted_anharmonic_linewidth_percent_of_frequency": 1.2, "cubic_forces_at_classical_thermal_displacements_percent_of_harmonic": 21, "four_phonon_percent_of_heat_carrying_phonons_scattering": 12, "tunnelling_percent_of_conductivity": null}, "ground_state": {"method": "r²SCAN", "program": "dft", "energy_above_hull_meV_per_atom": 21, "magnetic_order": "none"}, "notes_on_the_results": {"notes": ["The conductivity would be 13% higher without four-phonon scattering, and 3% higher in the relaxation-time approximation.", "Our own correction for the longest sound waves, which phono3py's mesh samples poorly, gives 15% of the conductivity.", "Tunnelling isn't calculated again for the mean values without four-phonon scattering, with one isotope of each element and in grains, but is held at 0.24 W/(m K).", "By the fitted force constants, the lowest optical mode at Γ is 43 cm⁻¹, moving the atoms mostly along a, with 69% of its kinetic energy on Cd and 24% on S (13% on S2 and 10% on S3); and the lowest mode of the waves that double the cell, at the zone-boundary point q = (0, 1, 0), is 25 cm⁻¹, moving the atoms mostly along a, with 49% of its kinetic energy on Cd, 34% on S (13% on S2 and 11% on S3) and 17% on Mg. Under 40 cm⁻¹ the fit can be off by tens of cm⁻¹, and can hide a weak instability.", "A separate calculation of its harmonic spectrum, by frozen waves, found no imaginary mode at its own wavevectors."]}, "run_times": {"this_property": ["Drawing of randomly displaced supercells: 2 s on 4 vCPUs (Intel Xeon).", "r²SCAN single point, 74 runs: from 11 s (96 atoms, 2 k-points) to 82 s (120 atoms, 2×2×2 k-mesh) on 16 vCPUs, summing to 35 min.", "r²SCAN DFPT permittivity and Born charges with their ground state (24 atoms, 25 k-points, further k-points of its own for the field's response): 74 s on 16 vCPUs (AMD EPYC).", "phono3py and FourPhonon, phonon Boltzmann transport with three-phonon scattering and randomly sampled four-phonon processes, after a fit of force constants to given forces (24 atoms, 300 three-phonon q-points): 6.7 min on 16 vCPUs (AMD EPYC).", "Together these used 11 vCPU-hours."]}}